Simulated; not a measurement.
{"formula": "CuInSe2", "space_group": "P-4m2", "property": "optical response and colour of a metal", "method": {"name": "r²SCAN+rVV10", "program": "dft", "known_error": "In our tests on 21 metals, its reflectance near 633 nm missed the measured one by 4 percentage points in the median, but by 19 to 28 in copper, TiN and AuAl₂, and in an earlier test by 38 in VN."}, "notes": ["The spectrum is that of independent particles, without local fields or spin–orbit coupling. The free electrons' damping isn't calculated, but taken as 0.1 eV. The transitions between bands are smeared by 0.1 eV, and their lifetimes, which would smooth peaks and dips, are left out.", "A reflectance is a flat surface's at normal incidence, and the colour is that of its mirror reflection in daylight. They and ε are means over polarisations. The film is free-standing and has that mean ε, and the sunlight is AM1.5G. The sphere is far smaller than the wavelength, and a value for a range is a mean over photon energy. The dip is the lowest clear local minimum from 390 to 750 nm, and its place is only rough.", "r²SCAN+rVV10 puts the filled d bands of Cu too high, so any transitions from them begin too low, in a true metal by some tenths of an eV.", "The remaining notes are on the crystal's structure and ground state.", "r²SCAN+rVV10 puts Cu's and Ag's filled d levels too high, so such a compound's gap is typically 0.6 to 1.1 eV too narrow, and can close."], "caution": "Some of these results are doubtful; see the notes after them.", "structure": {"cell": {"a": 4.104, "c": 5.751}, "sites": [["Cu", "1a", 0, 0, 0], ["In", "1c", 0.5, 0.5, 0.5], ["Se", "2g", 0, 0.5, 0.2197]], "relaxed_in": "r²SCAN+rVV10", "starting_structure": "a calculated one from the Alexandria database"}, "values": {"unscreened_plasma_energy_of_free_electrons_eV": null, "polarisation_of_plasmon_and_onset": "none, as they are those of the mean ε", "lowest_plasmon_eV": null, "interband_onset_eV": null, "reflectance_percent": {"450 nm": 26, "550 nm": 27, "633 nm": 29, "650 nm": 30}, "permittivity_at_633_nm": {"ε1": 7.9, "ε2": 6.0}, "dip_in_reflectance": {"wavelength_nm": 440, "reflectance_percent": 25}, "interband_ε2": {"0.5 eV": 3.1, "0.75 eV": 2.8, "1 eV": 2.7, "1.25 eV": 3.2, "1.5 eV": 3.8, "2 eV": 5.8, "3 eV": 4.0, "5 eV": 7.9}, "colour_CIELAB": {"L*": 59, "a*": 2, "b*": 2, "C*": 3}, "sunlight_absorbed_by_an_opaque_piece_percent": 72, "daylight_through_a_10_nm_film_percent": 57, "width_of_hyperbolic_range_eV": 0.0, "absorption_of_a_small_sphere_in_water_um2_per_um3": {"400 to 700 nm": 8.2, "700 to 1350 nm": 2.6}, "mean_interband_ε2_from_800_to_2500_nm": 3.1}, "ground_state": {"method": "r²SCAN+rVV10", "program": "dft", "energy_above_hull_meV_per_atom": 0, "magnetic_order": "none"}, "notes_on_the_results": {"notes": ["In this method it is a semimetal, whose few free carriers depend on how the Fermi level is smeared. Their plasma energy comes out about 0.1 eV, which is too rough to count as a value, and the plasmon gets none either.", "Up to 8 eV, the mean ε₂ of the transitions between bands has local peaks of 6.2 at 1.9 eV, 10 at 4.4 eV, 10 at 5.6 eV and 7.8 at 7.0 eV. It is already over 1 at 0.3 eV, the lowest energy that is looked at, so no onset is given.", "At 633 nm, depending on the polarisation, it reflects 27% across c and 34% along c, a contrast of 8 points by the unrounded values.", "The absorption of a small sphere of it in water has no strong, clear peak between 0.5 and 5 eV, but rises to 36 μm² per μm³ by 5 eV. The sphere's plasmon needs ε₁ near −3.5 and a small ε₂.", "From 6.12 eV to 6.36 eV, ε₁ is negative for one polarisation and positive for another, and that is the widest of several such stretches. But to count as hyperbolic it has to be larger in size than ε₂ in both, and no such range is 0.05 eV wide. Within that stretch it comes nearest at 6.31 eV, where ε is 0.27 + 6.6i across c and −0.27 + 6.8i along c."]}, "run_times": {"this_property": ["r²SCAN+rVV10 single point with independent-particle optics (4 atoms, 640 k-points, 28 empty bands): 6.7 min on 4 vCPUs (AMD EPYC)."]}}